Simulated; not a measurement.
{"formula": "K2CuVTe4", "space_group": "Fddd", "property": "Bader charges", "method": {"name": "r²SCAN+rVV10, with Bader's analysis of the density", "program": "our DFT code", "known_error": "In our tests on over 100 crystals, our DFT code's and VASP's mean charges of an element differed by 0.01 e in the median, and by about 0.3 e at most, in perchlorates, where our DFT code's match a calculation with all the electrons."}, "notes": ["A Bader charge is not an oxidation state: in a salt it's usually smaller, and in an alloy it also counts how the atoms share the space.", "Our own script averages the atoms' charges, and gives any maximum of the density on a bond between two like atoms of a non-metal or metalloid to those atoms.", "The values leave out spin–orbit coupling.", "The remaining notes are on the crystal's structure and ground state.", "r²SCAN+rVV10 puts Cu's and Ag's filled d levels too high, so such a compound's gap is typically 0.6 to 1.1 eV too narrow, and can close."], "values": {"mean_charges_e": {"K": 0.82, "Cu": 0.18, "V": 1.15, "Te": -0.74}, "mean_basin_volumes_Å3": {"K": 22.9, "Cu": 16.2, "V": 12.4, "Te": 46.4}}, "structure": {"origin_choice": 2, "cell": {"a": 5.962, "b": 13.957, "c": 25.01}, "sites": [["K", "16g", 0.125, 0.125, 0.4429], ["Cu", "8a", 0.125, 0.125, 0.125], ["V", "8b", 0.125, 0.125, 0.625], ["Te", "32h", 0.1149, 0.2712, 0.9335]], "relaxed_in": "r²SCAN+rVV10", "starting_structure": "a calculated one, made by putting other elements into a structure from the Materials Project or the Crystallography Open Database and relaxing it with the learned potential PET-OMat"}, "ground_state": {"method": "r²SCAN+rVV10", "program": "our DFT code", "energy_above_hull_meV_per_atom": 21, "magnetic_order": "none"}, "run_times": {"this_property": ["Our DFT code, r²SCAN+rVV10 single point with Bader charges (16 atoms, 80 k-points): 15 s on 16 vCPUs (AMD EPYC)."]}}